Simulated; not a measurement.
{"series": "Decomposition of MCp2 in the gas", "what_changes": "the metal M", "about": "These values are gathered from the members' own records, and the series may have further members that aren't given here. A pair of members is compared in the methods that have both. The methods disagree on it if two put it in opposite orders, each by more than any stated margin, and it's otherwise too close to tell if one is within that margin. Signs are counted likewise. A percentage is null where the mean size is within the margin. Agreement between methods doesn't show that they're right.", "quantities": [{"quantity": "log10 of the forward rate per second of the first step of decomposition, or of a ceiling on it, at 300 °C", "methods_and_checks": ["Single points in Gaussian bases in the DFT code, on PBE0-D3(BJ) structures, for the single steps that a search with the learned potential OrbMol-v2 found likeliest. Saddles have transition-state theory's rates, and bonds that break without one a ceiling, from rejoining at every collision. The rates are for 10 Pa of the vapour in 100 Pa of N2, and are forward ones alone, so less is lost where the products rejoin. Surfaces, chains and routes of several steps aren't counted, and can be far faster. Against 5 measured rates of silanes' and aluminium alkyls' eliminations at high pressure, the rates were off by a mean factor of 18.1 in ωB97M-V, 19.8 in PBE0-D3(BJ) and 86.0 in r²SCAN-D4. As free-energy barriers, in ωB97M-V, 8 differences between them of over 0.2 eV (0.68 on average) were 29% off, and 100% had the right sign. So ωB97M-V missed our pass mark (tenfold, with differences under 50% off and 85% right in sign). No transition metal's rate was checked, nor the slowing at low pressure."], "members": [{"member": "CoCp2", "note": "In ωB97M-V at 300 °C the fastest is CoCp2 → CoCp + Cp, which has only a ceiling. It's for single molecules, with no oligomer counted. Its own record has doubts.", "ωB97M-V": -11.6, "PBE0-D3(BJ)": -11.4, "r²SCAN-D4": -15.3, "ωB97M(2)": -21.5, "CCSD(T)": -18.1}, {"member": "NiCp2", "note": "In ωB97M-V at 300 °C the fastest is NiCp2 → NiCp + Cp, which has only a ceiling. It's for single molecules, with no oligomer counted. Its own record has doubts.", "ωB97M-V": -10.0, "PBE0-D3(BJ)": -10.8, "r²SCAN-D4": -13.5, "ωB97M(2)": -12.8, "CCSD(T)": -13.5}, {"member": "RuCp2", "note": "In ωB97M-V at 300 °C the fastest is RuCp2 → Ru(cyclo[CCHCHCHCH])Cp + H, which has only a ceiling. It's for single molecules, with no oligomer counted. Its own record has doubts.", "ωB97M-V": -26.4, "PBE0-D3(BJ)": -24.4, "r²SCAN-D4": -23.3, "ωB97M(2)": -25.8, "CCSD(T)": -25.5}], "agreement": {"margin": 0.5, "all methods": {"on_each_member's_sign": {"agree": 3, "disagree": 0}, "on_each_pair's_order": {"agree": 3, "disagree": 0}}, "PBE0-D3(BJ) against ωB97M-V": {"on_each_member's_sign": {"agree": 3, "disagree": 0}, "on_each_pair's_order": {"agree": 3, "disagree": 0}, "mean_difference": 0.467, "mean_absolute_difference_as_percent_of_the_mean_size": 6.2, "mean_absolute_difference_in_changes_between_members_as_percent_of_their_mean_size": 17.1}, "r²SCAN-D4 against ωB97M-V": {"on_each_member's_sign": {"agree": 3, "disagree": 0}, "on_each_pair's_order": {"agree": 3, "disagree": 0}, "mean_difference": -1.37, "mean_absolute_difference_as_percent_of_the_mean_size": 21.5, "mean_absolute_difference_in_changes_between_members_as_percent_of_their_mean_size": 41.5}, "ωB97M(2) against ωB97M-V": {"on_each_member's_sign": {"agree": 3, "disagree": 0}, "on_each_pair's_order": {"agree": 3, "disagree": 0}, "mean_difference": -4.03, "mean_absolute_difference_as_percent_of_the_mean_size": 27.7, "mean_absolute_difference_in_changes_between_members_as_percent_of_their_mean_size": 64.0}, "CCSD(T) against ωB97M-V": {"on_each_member's_sign": {"agree": 3, "disagree": 0}, "on_each_pair's_order": {"agree": 3, "disagree": 0}, "mean_difference": -3.03, "mean_absolute_difference_as_percent_of_the_mean_size": 22.7, "mean_absolute_difference_in_changes_between_members_as_percent_of_their_mean_size": 45.1}}}]}